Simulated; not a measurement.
{"material": "amorphous SiO₂/largely crystalline HfO₂ with an oxide layer of 75% La and 25% Ga", "family": "dipole layers between amorphous silica and largely crystalline hafnia", "design": {"dopant": "La", "codopant": "Ga", "share": 25}, "added_cations_1e14_per_cm2": {"Ga": 1.81, "La": 5.44}, "method": "Learned potentials made this structure. NEP89 quenched the two films, and PET-MAD relaxed them, and then, with every mass set to 25 u, melted the middle of the stack at 5000 K, held it at 3200 K for 4.5 ps, cooled it to 1400 K in 9 ps and then to 100 K, and relaxed it. r²SCAN at 500 eV (PAW, Γ point, dipole correction) then relaxed it for up to 12 steps, towards 0.12 eV/Å. Atoms tagged 0 stayed where the potentials put them, and those tagged 2 moved as one body. The undoped stacks' and crystalline oxides' values were calculated beforehand in the DFT code, with the same PAW files. A threshold shift is the vacuum step of a blank, which is the same stack with a layer of HfO₂, less this stack's.", "check_against_measurements": "This method missed its check: for six elements, differences between mean shifts were 0.32 V off, where 0.25 was allowed and predicting no change gives 0.44. That supports a large change's direction, and not its size. The other quantities are unchecked. No measured shift was compared for Ga.", "limits": "There is no silicon channel, gate metal or fixed charge, and the layer was put at the interface by hand. The potentials have no explicit long-range electrostatics. PET-MAD's energies favour large dipoles more than r²SCAN's do, so it probably exaggerates differences between layers. The slab's free faces can set its gap. The melt's height is fixed by an assumed volume for each oxide, which the added thickness mostly repeats.", "note": "This is one small glass. Its step scatters from glass to glass by 0.6 to 1.2 V, depending on the layer, so only the mean of many is a prediction. A state's shares are as the DFT code divides it among the atoms, and another division would give other shares.", "zero_of_the_shifts": "The blank only adds HfO₂ to HfO₂, which should shift nothing, yet its vacuum step lies 0.26 ± 0.05 V from that of the stack with no layer, for an unknown cause. So the zero of these shifts is unsure by about that much, and those from the blank were mostly more negative than the measured ones.", "threshold_shift_of_all_cells_V": {"mean": -0.557, "standard_error": 0.062, "cells": 128, "mean_from_the_stack_with_no_layer": -0.292}, "r2SCAN": {"vacuum_step_hafnia_less_silica_eV": -2.126, "slab_gap_eV": 4.112, "highest_filled_state_shares": {"O": 0.94, "Si": 0.03, "Hf": 0.0, "La": 0.02, "Ga": 0.0}, "lowest_empty_state_shares": {"O": 0.39, "Si": 0.0, "Hf": 0.6, "La": 0.0, "Ga": 0.0}, "threshold_shift_V": 0.481, "largest_force_left_eV_per_angstrom": 0.076, "dopants": {"Ga": {"effective_coordination_number": 3.94, "oxygen_bond_angstrom": 1.862, "share_of_its_oxygens_on_Si": 0.62, "share_of_its_oxygens_on_Hf": 0.38}, "La": {"effective_coordination_number": 5.27, "oxygen_bond_angstrom": 2.427, "share_of_its_oxygens_on_Si": 0.56, "share_of_its_oxygens_on_Hf": 0.5}}, "Si_O_Si_bridges": 39, "oxygens_on_one_Si": 18, "O_O_bonds": 0}, "structure_from_the_learned_potentials": {"cell_angstrom": [10.5, 10.5, 29.0], "elements": "O Si Si O O Si Si O O Si O O Si O O O O O Si O O O O O O O O O Si O O Si O O O Si Si O O O Si O O O Si O O Si O O Si Si Si O Si O O O O Si O O Si Si Si O Si Si O O O O O O Hf O Hf Hf O O O O Hf Hf O Hf O O O O O O Hf Hf O O Hf Hf O O Hf O O Hf Hf O O O O Hf Hf O O Hf O O Hf O O O O O Hf O O Hf O Hf O Hf O O O O Hf O O O Hf O O O O Hf O La La O La O O O La O O Ga O La La O O O Ga O", "tags": "01110100000101101000111101010101000000001111011110100011100101011101100111221122212122111222121122112212222111121121112212121211122222121122112111111111111111111111", "positions_angstrom": [[0.079, 10.281, 7.572], [6.263, 2.658, 16.33], [8.322, 4.66, 11.706], [0.964, 3.918, 9.789], [1.404, 2.57, 7.369], [8.854, 0.642, 13.803], [5.028, 10.358, 6.937], [2.867, 2.865, 5.258], [10.083, 4.404, 7.592], [9.795, 4.608, 5.981], [2.537, 8.238, 8.341], [8.565, 3.057, 11.381], [1.362, 2.436, 5.747], [9.394, 7.688, 11.45], [4.806, 1.958, 9.808], [9.0, 10.304, 5.413], [7.167, 7.136, 9.771], [5.268, 10.115, 8.516], [1.043, 3.939, 8.168], [8.203, 4.44, 5.629], [8.761, 9.232, 9.341], [8.765, 5.097, 13.194], [4.154, 1.365, 13.311], [0.952, 9.095, 10.118], [4.459, 1.349, 6.633], [1.96, 0.374, 12.089], [0.972, 0.906, 5.357], [3.101, 10.446, 9.846], [0.024, 10.211, 5.935], [8.985, 1.931, 14.708], [4.045, 9.175, 6.404], [2.582, 1.605, 13.015], [6.815, 3.069, 7.413], [0.403, 8.743, 5.414], [2.076, 5.134, 7.774], [9.358, 0.05, 8.625], [3.682, 5.298, 7.995], [0.218, 3.483, 5.22], [10.279, 6.094, 5.531], [7.656, 1.917, 5.294], [6.754, 10.336, 11.828], [3.014, 8.402, 11.623], [6.408, 1.116, 15.752], [1.415, 4.554, 14.698], [0.621, 7.326, 6.154], [4.339, 5.353, 9.489], [1.778, 5.847, 18.388], [4.641, 0.389, 9.835], [5.242, 10.284, 11.256], [2.228, 7.192, 5.943], [2.24, 9.689, 10.97], [4.264, 2.882, 6.104], [7.805, 0.562, 6.158], [8.265, 0.832, 7.704], [8.952, 1.532, 11.062], [9.326, 5.248, 10.549], [6.763, 4.975, 11.402], [6.435, 10.212, 6.154], [4.238, 3.925, 7.362], [0.439, 5.242, 10.616], [4.31, 6.599, 7.242], [1.14, 6.53, 9.965], [3.308, 7.849, 6.952], [2.038, 4.651, 13.202], [1.124, 7.851, 9.04], [9.808, 1.171, 9.744], [7.058, 3.302, 5.842], [8.227, 8.14, 10.442], [4.785, 8.057, 13.855], [5.545, 3.432, 5.225], [0.199, 7.421, 7.738], [7.474, 0.876, 10.807], [9.927, 7.092, 20.064], [6.89, 8.262, 16.344], [4.035, 3.64, 22.254], [0.154, 3.643, 23.729], [5.688, 9.05, 19.711], [3.33, 7.092, 18.256], [5.451, 5.395, 21.771], [2.921, 5.39, 21.966], [2.595, 0.139, 23.777], [7.191, 8.797, 11.602], [6.699, 1.889, 23.355], [0.25, 5.249, 19.505], [8.172, 5.39, 21.966], [6.7, 8.889, 23.355], [3.61, 7.225, 16.305], [1.35, 10.38, 16.933], [1.758, 1.394, 14.418], [7.844, 7.139, 23.778], [5.404, 3.643, 23.726], [5.448, 1.893, 21.769], [4.968, 8.508, 15.777], [1.45, 8.888, 23.356], [7.453, 3.752, 16.266], [9.434, 3.684, 20.14], [1.45, 5.389, 23.357], [4.037, 7.14, 22.256], [4.754, 2.981, 15.774], [9.519, 5.138, 17.911], [1.45, 1.889, 23.354], [0.154, 0.143, 23.728], [3.749, 1.727, 18.139], [9.287, 3.64, 22.254], [9.286, 7.142, 22.255], [0.153, 7.145, 23.731], [0.199, 1.894, 21.771], [6.737, 3.567, 20.028], [9.427, 0.058, 20.056], [8.238, 7.094, 17.427], [5.526, 5.195, 19.691], [2.922, 8.889, 21.966], [9.207, 2.04, 18.091], [8.029, 3.737, 18.491], [7.845, 0.139, 23.777], [1.392, 0.388, 19.521], [0.059, 1.87, 19.626], [4.19, 3.651, 20.139], [2.595, 7.137, 23.779], [2.921, 1.892, 21.965], [4.542, 7.121, 20.027], [8.172, 8.891, 21.966], [1.226, 10.123, 15.056], [2.596, 3.639, 23.78], [2.033, 8.51, 18.94], [9.286, 0.141, 22.253], [4.159, 0.116, 20.134], [5.25, 1.917, 19.627], [7.262, 8.284, 18.931], [4.035, 0.141, 22.254], [5.403, 0.144, 23.727], [0.201, 5.395, 21.772], [8.172, 1.891, 21.965], [5.403, 7.143, 23.73], [0.15, 8.954, 19.548], [0.2, 8.893, 21.77], [2.382, 3.162, 12.576], [4.504, 8.988, 18.029], [6.7, 5.389, 23.356], [5.45, 8.893, 21.772], [4.371, 5.292, 18.057], [7.087, 5.634, 18.445], [7.846, 3.639, 23.779], [2.893, 10.412, 18.262], [0.836, 5.22, 12.196], [6.142, 3.593, 9.387], [9.541, 4.138, 15.218], [3.802, 10.225, 15.742], [8.025, 10.485, 17.669], [6.348, 2.454, 17.942], [1.579, 8.328, 14.183], [9.59, 8.64, 17.827], [5.34, 6.9, 11.033], [6.596, 0.335, 19.415], [9.041, 6.542, 15.631], [4.643, 1.196, 15.025], [7.294, 0.202, 13.335], [2.835, 3.793, 17.316], [9.795, 7.373, 13.618], [3.209, 5.785, 13.027], [9.612, 0.841, 12.357], [1.244, 3.366, 18.999], [3.075, 7.621, 13.339], [9.717, 9.901, 14.521]]}, "structure_after_r2SCAN": {"cell_angstrom": [10.5, 10.5, 29.0], "elements": "O Si Si O O Si Si O O Si O O Si O O O O O Si O O O O O O O O O Si O O Si O O O Si Si O O O Si O O O Si O O Si O O Si Si Si O Si O O O O Si O O Si Si Si O Si Si O O O O O O Hf O Hf Hf O O O O Hf Hf O Hf O O O O O O Hf Hf O O Hf Hf O O Hf O O Hf Hf O O O O Hf Hf O O Hf O O Hf O O O O O Hf O O Hf O Hf O Hf O O O O Hf O O O Hf O O O O Hf O La La O La O O O La O O Ga O La La O O O Ga O", "tags": "01110100000101101000111101010101000000001111011110100011100101011101100111221122212122111222121122112212222111121121112212121211122222121122112111111111111111111111", "positions_angstrom": [[0.079, 10.281, 7.572], [5.695, 2.345, 16.0], [8.14, 4.594, 11.471], [0.945, 3.884, 9.777], [1.404, 2.57, 7.369], [8.781, 0.578, 13.739], [5.028, 10.358, 6.937], [2.867, 2.865, 5.258], [10.083, 4.404, 7.592], [9.795, 4.608, 5.981], [2.537, 8.238, 8.341], [8.09, 2.992, 11.038], [1.362, 2.436, 5.747], [9.455, 7.388, 11.162], [4.879, 1.786, 10.053], [9.0, 10.304, 5.413], [7.037, 7.292, 9.644], [5.268, 10.115, 8.516], [1.043, 3.939, 8.168], [8.203, 4.44, 5.629], [8.796, 9.206, 9.309], [8.565, 4.894, 12.987], [3.913, 1.256, 12.861], [0.886, 9.033, 10.058], [4.459, 1.349, 6.633], [1.661, 0.036, 12.189], [0.972, 0.906, 5.357], [3.097, 10.382, 10.03], [0.024, 10.211, 5.935], [8.8, 1.608, 14.929], [4.045, 9.175, 6.404], [2.313, 1.453, 12.835], [6.815, 3.069, 7.413], [0.403, 8.743, 5.414], [2.076, 5.134, 7.774], [9.358, 0.05, 8.625], [3.682, 5.298, 7.995], [0.218, 3.483, 5.22], [10.279, 6.094, 5.531], [7.656, 1.917, 5.294], [6.825, 10.105, 11.792], [2.904, 8.175, 11.525], [5.898, 0.8, 15.454], [1.013, 4.154, 14.598], [0.621, 7.326, 6.154], [4.26, 5.341, 9.498], [1.106, 5.448, 17.939], [4.661, 0.238, 9.915], [5.344, 9.859, 11.176], [2.228, 7.192, 5.943], [2.146, 9.504, 10.974], [4.264, 2.882, 6.104], [7.805, 0.562, 6.158], [8.265, 0.832, 7.704], [8.803, 1.544, 10.968], [9.213, 5.064, 10.336], [6.63, 5.074, 11.208], [6.435, 10.212, 6.154], [4.238, 3.925, 7.362], [0.313, 5.205, 10.537], [4.31, 6.599, 7.242], [1.135, 6.449, 9.927], [3.308, 7.849, 6.952], [1.647, 4.36, 13.112], [1.123, 7.785, 9.021], [9.791, 1.166, 9.754], [7.058, 3.302, 5.842], [8.262, 8.049, 10.325], [4.587, 7.5, 13.534], [5.545, 3.432, 5.225], [0.199, 7.421, 7.738], [7.5, 0.603, 10.73], [9.238, 6.664, 19.647], [6.402, 7.935, 16.102], [3.333, 3.225, 21.902], [-0.549, 3.228, 23.376], [5.024, 8.636, 19.351], [2.67, 6.678, 17.824], [4.748, 4.98, 21.419], [2.219, 4.975, 21.614], [1.893, -0.276, 23.424], [7.477, 8.621, 11.755], [5.997, 1.474, 23.002], [-0.358, 4.826, 19.129], [7.47, 4.975, 21.614], [5.998, 8.474, 23.002], [3.099, 6.827, 15.898], [1.051, 9.868, 16.471], [1.772, 1.258, 14.374], [7.142, 6.724, 23.426], [4.702, 3.228, 23.374], [4.746, 1.478, 21.417], [4.532, 8.06, 15.426], [0.748, 8.473, 23.004], [6.874, 3.44, 15.962], [8.775, 3.308, 19.805], [0.748, 4.974, 23.005], [3.334, 6.725, 21.903], [4.209, 2.637, 15.404], [8.871, 4.749, 17.578], [0.747, 1.474, 23.002], [-0.548, -0.272, 23.376], [3.124, 1.293, 17.766], [8.585, 3.225, 21.902], [8.584, 6.727, 21.902], [-0.549, 6.73, 23.378], [-0.503, 1.479, 21.419], [6.049, 3.171, 19.723], [8.748, -0.341, 19.734], [7.711, 6.734, 17.226], [4.822, 4.798, 19.335], [2.22, 8.474, 21.614], [8.493, 1.656, 17.826], [7.346, 3.373, 18.194], [7.143, -0.276, 23.425], [0.667, -0.026, 19.14], [-0.641, 1.489, 19.287], [3.494, 3.241, 19.796], [1.892, 6.722, 23.427], [2.219, 1.477, 21.613], [3.845, 6.715, 19.643], [7.469, 8.476, 21.614], [1.216, 9.81, 14.592], [1.894, 3.224, 23.428], [1.395, 8.079, 18.647], [8.583, -0.274, 21.901], [3.48, -0.292, 19.815], [4.582, 1.534, 19.268], [6.64, 7.895, 18.674], [3.333, -0.274, 21.901], [4.701, -0.271, 23.375], [-0.501, 4.98, 21.42], [7.47, 1.476, 21.612], [4.701, 6.728, 23.378], [-0.496, 8.56, 19.231], [-0.502, 8.478, 21.418], [1.877, 2.918, 12.345], [3.871, 8.61, 17.638], [5.998, 4.974, 23.004], [4.748, 8.478, 21.419], [3.699, 4.876, 17.688], [6.437, 5.266, 18.17], [7.144, 3.224, 23.427], [2.256, 9.992, 18.046], [0.565, 5.151, 12.145], [5.991, 3.526, 9.37], [9.047, 3.955, 15.082], [3.447, 9.728, 14.975], [7.388, 10.126, 17.332], [5.677, 2.147, 17.61], [1.269, 7.918, 13.848], [8.99, 8.348, 17.51], [5.251, 6.982, 10.964], [5.884, -0.06, 19.043], [8.552, 6.308, 15.422], [4.214, 0.862, 14.598], [7.24, 0.137, 13.268], [2.211, 3.338, 16.811], [9.41, 7.274, 13.432], [2.93, 5.338, 13.028], [9.476, 1.234, 12.397], [0.544, 2.947, 18.565], [2.784, 7.153, 13.125], [9.678, 9.74, 14.084]]}, "run_times": ["melt and quench of 2 cells with the learned potential PET-MAD, 64 runs (164 atoms): 2,234 to 7,259 s each on 4 vCPUs (AMD EPYC, Intel Xeon).", "r²SCAN relaxation, 128 runs (164 atoms): 120 to 1,363 s each on 16 vCPUs (AMD EPYC, Intel Xeon).", "HSE06 single point, 4 runs (164 atoms): 431 to 812 s each on 16 vCPUs (AMD EPYC, Intel Xeon)."]}